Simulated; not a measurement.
{"formula": "CeEu2TaO6", "space_group": "P2_1/c", "property": "magnetic ground state among collinear orders", "method": {"name": "r²SCAN+U (U = 1 eV on Ce)", "program": "dft", "known_error": "On oxides and halides of Ce and uranium we have tested it on only two measured magnets, which are too few to give its error."}, "notes": ["The moments are spins alone, and a site's is that within a sphere whose radius is about 0.4 of its atom's shortest bond.", "The values with spin–orbit coupling rest on a further run, with no atom moved and the spins started along c. All the others leave it out. A small change in Ce's spin doesn't show that the coupling matters little.", "r²SCAN can make the volume of a compound of divalent Eu 5% too small.", "The electrons with a U may settle in several states, and this is the lowest that a search found in this cell. The moment on Ce is the spin alone, without the orbital moment, which opposes the spin and is usually larger.", "r²SCAN puts europium's filled 4f states too high, so the real gap may be much wider than r²SCAN's.", "With spin–orbit coupling a gap in r²SCAN+U is usually too narrow, so it needn't be nearer the real one than the gap without."], "caution": "Some of these results are doubtful; see the notes after them.", "values": {"magnetic_order": "ferromagnetic", "kind_of_order_is_decided_in_this_method": true, "net_moment_μB_per_formula_unit": 15.0, "magnetisation_T": 1.19, "site_moments_μB": {"Ce": 0.97, "Eu": 6.66, "Ta": 0.04}, "with_spin_orbit": {"sizes_of_spin_moments_μB": {"Ce": 0.96, "Eu": 6.63}, "net_spin_moment_μB_per_formula_unit": 14.94}, "without_it_on_the_same_k_points": {"sizes_of_spin_moments_μB": {"Ce": 0.97, "Eu": 6.66}, "net_spin_moment_μB_per_formula_unit": 15.0}, "list_of_orders": [{"order": "parallel spins", "energy_meV_per_magnetic_atom": 0}, {"order": "spins opposed in none of the Ce–Eu pairs at 3.40 Å, none at 3.54 Å, all at 3.67 Å, all of the Eu–Eu pairs at 5.61 Å and none at 5.63 Å", "energy_meV_per_magnetic_atom": 2.6}, {"order": "spins opposed in 1/4 of the Ce–Eu pairs at 3.40 Å, 1/4 at 3.54 Å, 1/4 at 3.67 Å, half of the Eu–Eu pairs at 5.61 Å and half at 5.63 Å", "energy_meV_per_magnetic_atom": 2.7}, {"order": "spins opposed in none of the Ce–Eu pairs at 3.40 Å, all at 3.54 Å, all at 3.67 Å, all of the Eu–Eu pairs at 5.61 Å and all at 5.63 Å", "energy_meV_per_magnetic_atom": 5.7}, {"order": "Ce opposed to Eu (spins opposed in all of the Ce–Eu pairs at 3.40 Å, all at 3.54 Å, all at 3.67 Å, none of the Eu–Eu pairs at 5.61 Å and none at 5.63 Å)", "energy_meV_per_magnetic_atom": 12.2}]}, "structure": {"cell": {"a": 5.823, "b": 6.029, "c": 10.151, "beta": 124.7}, "sites": [["Ce", "2a", 0, 0, 0], ["Eu", "4e", 0.2644, 0.0527, 0.7484], ["Ta", "2d", 0.5, 0, 0.5], ["O", "4e", 0.1652, 0.0425, 0.2741], ["O", "4e", 0.2759, 0.6823, 0.0529], ["O", "4e", 0.3883, 0.2254, 0.0636]], "relaxed_in": "r²SCAN+U (U = 1 eV on Ce)", "starting_structure": "a calculated one from the Open Quantum Materials Database"}, "ground_state": {"method": "r²SCAN+U", "program": "dft", "energy_above_hull_meV_per_atom": 20}, "notes_on_the_results": {"notes": ["By their coarse meshes of k-points, the list's energies can be several meV off.", "Learned potentials relaxed some other structures of this formula and put them higher, and DFT didn't calculate them, so one may still be lower.", "Going by its formulas, the lowest mixture of competing phases holds more trivalent Eu than the crystal does. r²SCAN binds that ion too weakly, and so puts the crystal too low against that mixture.", "The pairs that O bridges at over 140° are Eu–O–Eu at 5.61 Å (154°) and 5.63 Å (157°).", "This is the lowest state found from 21 collinear starts. The list's distances and energies, per Ce or Eu atom, are from rougher runs with fewer k-points, on the structure relaxed from parallel spins. With the full k-points, and relaxed only where that promised a gain, the best other state lies 2.6 meV per Ce or Eu atom higher. The list leaves out further states, from +3.1 up."]}}